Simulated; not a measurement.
{"formula": "NaMn2Mo2O10H3", "space_group": "C2/m", "property": "effective masses", "method": {"name": "r²SCAN+U without spin–orbit coupling or phonons, as the bare bands' conductivity masses, averaged over each edge's carriers at 300 K", "program": "The DFT code and BoltzTraP2 26.3.1"}, "notes": ["A carrier's mass is the harmonic mean over directions.", "The distance to the next band is the least at one k-point, among the states within 0.1 eV of the edge.", "The moments are held in their order, which a real crystal may have lost at 300 K. Another order, even of nearly the same energy, can halve or double a heavy mass.", "Values are capped at 50 mₑ. A heavier mass is only rough, and the interpolation's noise can make it far too light.", "These masses can depend strongly on the U, and with the same U two codes differed by a quarter in one of our tests. Real carriers in such a crystal may hop as small polarons, which are left out.", "The remaining notes are on the crystal's structure and ground state.", "In our tests on oxides of divalent Mn or Ni, the gap in r²SCAN with a U was mostly too narrow, by up to 1.8 eV.", "r²SCAN+U can choose the wrong magnetic order, or give one to a crystal that really has none."], "caution": "Some of these results are doubtful; see the notes after them.", "structure": {"cell": {"a": 9.473, "b": 6.529, "c": 7.679, "beta": 115.97}, "sites": [["Na", "2a", 0, 0, 0], ["Mn", "4f", 0.25, 0.25, 0.5], ["Mo", "4i", 0.4149, 0, 0.2057], ["O", "4i", 0.142, 0, 0.5825], ["O", "4i", 0.2573, 0, 0.9774], ["O", "4i", 0.3306, 0, 0.3778], ["O", "8j", 0.0337, 0.2804, 0.2353], ["H", "2c", 0, 0, 0.5], ["H", "4i", 0.1737, 0, 0.7223]], "relaxed_in": "r²SCAN+U (U = 1.7 eV on Mn and 2.7 eV on Mo)", "starting_structure": "a calculated one from the Materials Project"}, "values": {"electron_mass_mₑ": 10, "electron_masses_by_direction_mₑ": {"at 2° from c": 5.7, "along b": 14, "at 2° from the normal to the bc plane": 20}, "electron_density_of_states_mass_mₑ": 11, "effective_density_of_conduction_states_at_300_K_per_cm3": 9.5e+20, "distance_to_the_next_conduction_band_of_its_spin_eV": 0.0, "hole_mass_mₑ": 5.1, "hole_masses_by_direction_mₑ": {"along b": 1.8, "at 6° from the normal to the bc plane": 28, "at 6° from c": "over 50"}, "hole_density_of_states_mass_mₑ": 8.1, "effective_density_of_valence_states_at_300_K_per_cm3": 5.7e+20, "distance_to_the_next_valence_band_of_its_spin_eV": 0.24}, "ground_state": {"method": "r²SCAN+U", "program": "dft", "energy_above_hull_meV_per_atom": 0, "magnetic_order": "antiferromagnetic"}, "notes_on_the_results": {"notes": ["Holes: 1.84 mₑ along b, 27.6 at 6° from the normal to the bc plane and 76 at 6° from c, with a harmonic mean of 5.06. Their density-of-states mass, with all bands and valleys, is 8.06 mₑ. At the edge's own wavevector, the next band of its spin lies 0.36 eV lower. Among the states within 0.1 eV of the edge, that vertical distance falls to about 0.24 eV.", "The magnetic cell is twice as large as the crystal's primitive cell. That folds the bands, so the next band can be the same one, brought from another wavevector."], "on_the_method": {"known_error": "We have no test on magnets or on bands as narrow as its electrons' and holes', whose masses depend strongly on the functional and the U, and whose real carriers often hop as small polarons."}}, "run_times": {"this_property": ["r²SCAN+U single point with band energies, 6 runs (36 atoms, 96 k-points, spin-polarised): from 32 s (bands at 2 k-points) to 3.0 min (bands at 320 k-points) on 16 vCPUs (Intel Xeon), summing to 10 min.", "BoltzTraP2, band interpolation and Boltzmann transport (36 atoms, 22 bands, 376 irreducible k-points): 15 s on 4 vCPUs (Intel Xeon).", "Together these used 2.7 vCPU-hours."]}}